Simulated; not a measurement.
{"formula": "LiYF4", "space_group": "I4_1/a", "property": "the gap and the moments in a hybrid functional", "method": {"name": "a hybrid functional, starting from the crystal as relaxed in r²SCAN", "program": "dft", "settings": {"hybrid": "PBE0"}, "run_in": "PBE0", "as_run": ["The DFT code calculated the crystal as relaxed in r²SCAN, with no atom moved, in PBE0, which has 25% exact exchange at every range, with the rest of exchange and correlation from PBE."], "in_general": "Bands and any moments are made self-consistent in the hybrid from the ground state's magnetic order, with atoms held and without spin–orbit coupling. The less a crystal screens, the more exact exchange it needs. In our tests against 125 nonmagnetic solids' measured gaps, HSE06 was mostly nearer where PBE0 gave under 5 eV, which averaged 0.5 too wide. PBE0 was nearer above. Beyond 6.5 eV both fell short. The DFT code gives the levels and the moments, and our own scripts find the band edges among them."}, "notes": ["The DFT code calculated the crystal as relaxed in r²SCAN, with no atom moved, in PBE0, which has 25% exact exchange at every range, with the rest of exchange and correlation from PBE."], "structure": {"origin_choice": 2, "cell": {"a": 5.158, "c": 10.728}, "sites": [["Li", "4a", 0, 0.25, 0.125], ["Y", "4b", 0, 0.25, 0.625], ["F", "16f", 0.1636, 0.0306, 0.7941]], "relaxed_in": "r²SCAN", "starting_structure": "a measured one from the Crystallography Open Database"}, "values": {"band_gap_by_PBE0_in_eV": 11.1}, "notes_on_the_results": {"notes": ["Band gap (PBE0): 11.10 eV, direct, at Γ. The valence bands are as high at the zone-boundary point k = (0, 0, 1), to within 0.01 eV. r²SCAN's own gap is 8.92 eV, and its least direct gap is 8.96 eV. Here k is in the reciprocal axes of the conventional cell."]}, "run_times": {"this_calculation": ["PBE0 single point with band energies (12 atoms, 32 k-points, bands at 5 k-points): 17 s on 16 vCPUs (AMD EPYC)."]}}